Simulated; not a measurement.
{"material": "ZrW2", "space_group": "Fd-3m (227)", "method": "Plane-wave PAW DFT in our DFT code, on a perfect, fully ordered crystal, which may really be disordered, or stable only at another pressure or temperature. The main method, r²SCAN, relaxed it at 0 K within its space group, and searched its primitive cell for a lower electronic or magnetic state. Its Fermi surface is in r²SCAN, PBEsol, LAK (the meta-GGA of Lebeda, Aschebrock and Kümmel), HSE06 and r²SCAN with spin–orbit coupling, all from that structure and any moments, with no further search. Spin–orbit coupling is left out unless it's named. The interpolated bands were cut into sheets at a row of energies, for a thermal mean at 295 K, and Chambers's formula was summed over the electrons' semiclassical orbits on them, without magnetic breakdown. Except in any section on phonons, the scattering isn't calculated. Every state is assumed to have either the same mean free path λ or the same relaxation time, whose size then cancels from the weak-field Hall coefficient.", "definitions": "The Hall tensor R is that of E = (R B) × J, and is negative for electrons. Its mean is a third of its trace. The Hall density is 1/|eR|, from that mean, and counts the carriers only for a single round pocket. ρλ is the resistivity times an equal path, and its mean is that of the mean conductivity. The Hall mobility is the size of the mean R over the mean resistivity, so in an anisotropic metal it mixes directions. It's left out where the anisotropy is extreme, or puts it above the mobility for every choice of axes. The ballistic conductance is per area of the named plane. x lies along a, y in the plane of a and b, and z at right angles to both.", "tests": "Our tests, as shares of a Hall tensor's largest component (or of 0.5e-10 m³/C, if that is more), for assumed scattering: in the main method, finer meshes and sheets moved about 4,000 metals' tensors at 0 K by a median 0.3%, about one in 100 by over 10%, and the worst by 56%. Our own sum over the triangles stands in for the orbits where the usual sheets failed, where ρλ differs over tenfold between directions, or where the tensors at 0 and 295 K lie very far apart. In PBEsol, VASP with BoltzTraP2 repeated 131 cells of up to 8 atoms within a median 2.5% for equal paths and 5% for equal times, though a tenth were over about 20% off, and the worst 73%. The finer settings moved the mean transverse magnetoresistance at 100 T nm by a median 0.3% of itself and up to 20%, where it's over 0.001%. HSE06's k-mesh is twice as coarse as the others', and neither it nor the phonons' meshes were tested.", "lab_check": "Our Hall coefficients missed their lab check, which was fixed beforehand for equal paths. In 15 nonmagnetic compounds at room temperature, two of them silicides and none an aluminide, the main method's differed from the measured ones by a median 59%, with one sign wrong, and 5 of 14 elements' signs were wrong too. For equal times the compounds' differed by 57%, with no sign wrong. With the phonons' own scattering they differed by 39%, with no sign wrong, in the 14 that gave a value. Most of the measurements are of films or were read off figures, and three doubtful ones were left out. Other studies of three of our worst misses, which we looked for only afterwards, differ from those used by up to tenfold and lie nearer to ours, so these figures may overstate our errors up to twofold.", "series": ["Crystals in Fd-3m with 2 Zr and 4 X in the primitive cell: Hall coefficients"], "doubts": ["Some of these results are doubtful; see the notes after them."], "with_the_phonons'_scattering": {"method": "The linearised Boltzmann equation was solved at 295 K, at each functional's own 0 K lattice and without spin–orbit coupling, with harmonic phonons and their couplings from density-functional perturbation theory. It leaves out thermal expansion, anharmonicity, defects and all other scattering. The mean free path is ρλ over the resistivity, averaged over three axes.", "by_method": {"r²SCAN": {"Hall_coefficient_1e-10_m3_C": 1.59, "resistivity_uohm_cm": 11.2, "mean_free_path_nm": 14.0, "Hall_mobility_cm2_V_s": 14.0, "cell_lengths_A": [7.63, 7.63, 7.63]}}, "the_resistivity's_lab_check": "This method missed its lab check. At room temperature the main method differed from the measured phonon-limited resistivities of 10 compounds by a factor of 1.6 on average (7 too low). Studies of one compound can differ by 70%. It differed from 16 less certain values, most of which include defects' resistance, by a factor of 1.9 on average (15 too low)."}, "Hall_coefficient_at_295_K_for_assumed_scattering_1e-10_m3_C": {"r²SCAN": {"equal_mean_free_paths": -1.43, "equal_relaxation_times": 0.956}, "PBEsol": {"equal_mean_free_paths": -0.838, "equal_relaxation_times": 1.16}, "LAK": {"equal_mean_free_paths": -3.04, "equal_relaxation_times": 0.693}, "HSE06": {"equal_mean_free_paths": -3.49, "equal_relaxation_times": 0.621}, "r²SCAN with spin–orbit coupling": {"equal_mean_free_paths": -1.23, "equal_relaxation_times": 1.14}}, "its_mean_for_equal_paths": {"sign": "All 5 methods with a value have it negative, though they share that assumption.", "range_across_methods_1e-10_m3_C": 2.65, "as_percent_of_their_mean_size": 130.0, "equal_times_give_the_opposite_sign_in": ["r²SCAN", "PBEsol", "LAK", "HSE06", "r²SCAN with spin–orbit coupling"]}, "by_band_in_r²SCAN_for_equal_paths": {"about": "The bands near the Fermi level, upwards in energy, but for those with next to no part. Two that a screw axis sticks together on a face of the zone count as one.", "bands": [{"percent_of_the_conductivity": 1.2, "part_of_the_mean_Hall_coefficient_1e-10_m3_C": 0.288}, {"percent_of_the_conductivity": 2.4, "part_of_the_mean_Hall_coefficient_1e-10_m3_C": 0.405}, {"percent_of_the_conductivity": 2.8, "part_of_the_mean_Hall_coefficient_1e-10_m3_C": 0.43}, {"percent_of_the_conductivity": 32.1, "part_of_the_mean_Hall_coefficient_1e-10_m3_C": 1.55}, {"percent_of_the_conductivity": 42.6, "part_of_the_mean_Hall_coefficient_1e-10_m3_C": -1.33}, {"percent_of_the_conductivity": 18.9, "part_of_the_mean_Hall_coefficient_1e-10_m3_C": -2.77}]}, "magnetoresistance": {"about": "The rise of the resistivity in a field, in % and to no finer than 0.001, for equal paths. It depends only on the field times the path. A mean is over fields and currents along x, y and z. These values have no lab check.", "transverse_mean": {"r²SCAN": {"100 T nm": 0.76, "1000 T nm": 26.0}, "PBEsol": {"100 T nm": 0.71, "1000 T nm": 26.0}, "LAK": {"100 T nm": 0.77, "1000 T nm": 25.0}, "HSE06": {"100 T nm": 0.77, "1000 T nm": 25.0}, "r²SCAN with spin–orbit coupling": {"100 T nm": 0.69, "1000 T nm": 26.0}}, "longitudinal_mean": {"r²SCAN": {"100 T nm": 0.13, "1000 T nm": 4.9}, "PBEsol": {"100 T nm": 0.13, "1000 T nm": 5.1}, "LAK": {"100 T nm": 0.13, "1000 T nm": 4.9}, "HSE06": {"100 T nm": 0.13, "1000 T nm": 4.9}, "r²SCAN with spin–orbit coupling": {"100 T nm": 0.12, "1000 T nm": 4.5}}}, "Fermi_surface": {"r²SCAN": {"rho_lambda_1e-16_ohm_m2": 15.8, "mean_speed_1e5_m_s": 6.74, "ballistic_conductance_1e15_S_m2": {"(001)": 0.468, "(110)": 0.477, "(111)": 0.475}}, "PBEsol": {"rho_lambda_1e-16_ohm_m2": 14.8, "mean_speed_1e5_m_s": 6.32, "ballistic_conductance_1e15_S_m2": {"(001)": 0.5, "(110)": 0.508, "(111)": 0.502}}, "LAK": {"rho_lambda_1e-16_ohm_m2": 17.4, "mean_speed_1e5_m_s": 6.94, "ballistic_conductance_1e15_S_m2": {"(001)": 0.421, "(110)": 0.432, "(111)": 0.434}}, "HSE06": {"rho_lambda_1e-16_ohm_m2": 17.7, "mean_speed_1e5_m_s": 7.85, "ballistic_conductance_1e15_S_m2": {"(001)": 0.413, "(110)": 0.425, "(111)": 0.426}}, "r²SCAN with spin–orbit coupling": {"rho_lambda_1e-16_ohm_m2": 15.5, "mean_speed_1e5_m_s": 6.39, "ballistic_conductance_1e15_S_m2": {"(001)": 0.475, "(110)": 0.486, "(111)": 0.485}}}, "at_0_K": {"Hall_coefficient_1e-10_m3_C": {"r²SCAN": {"equal_mean_free_paths": -1.39, "equal_relaxation_times": 0.925}}, "largest_change_of_a_component_with_finer_meshes_and_sheets_in_r²SCAN": {"equal_mean_free_paths": {"1e-10_m3_C": 0.004, "percent_of_the_largest_component": 0.3}, "equal_relaxation_times": {"1e-10_m3_C": 0.003, "percent_of_the_largest_component": 0.3}}}, "copper_calculated_likewise": {"Hall_coefficient_at_295_K_1e-10_m3_C": {"with_the_phonons'_scattering": {"r²SCAN": -0.399, "PBEsol": -0.389, "RPBE": -0.477}, "equal_mean_free_paths": {"r²SCAN": -0.357, "PBEsol": -0.358, "LAK": -0.35, "HSE06": -0.375}, "equal_relaxation_times": {"r²SCAN": -0.452, "PBEsol": -0.453, "LAK": -0.444, "HSE06": -0.472}}, "transverse_magnetoresistance_at_100_T_nm_percent": {"r²SCAN": 0.027, "PBEsol": 0.027, "LAK": 0.027, "HSE06": 0.028}}, "structure_in_r²SCAN": {"conventional_cell": {"lengths_A": [7.6303, 7.6303, 7.6303], "angles_deg": [90.0, 90.0, 90.0]}, "primitive_vectors_A": [[0.0, 3.8151, 3.8151], [3.8151, 0.0, 3.8151], [3.8151, 3.8151, 0.0]], "fractional_sites": [["Zr", 0.75, 0.75, 0.75], ["Zr", 0.5, 0.5, 0.5], ["W", 0.125, 0.125, 0.125], ["W", 0.125, 0.125, 0.625], ["W", 0.125, 0.625, 0.125], ["W", 0.625, 0.125, 0.125]]}, "notes_on_the_results": {"doubts": ["The mean Hall coefficient's sign depends on the scattering: r²SCAN's for equal paths is the opposite of that for equal times and the phonons' own scattering in r²SCAN, and so may be wrong.", "In r²SCAN its bands' parts of the mean Hall coefficient for equal paths nearly cancel, so unequal scattering could change even its sign."]}, "run_times": ["r²SCAN relaxation of the crystal, with a search for lower electronic states, in our DFT code (6 atoms): 24 s on 32 vCPUs (AMD EPYC).", "r²SCAN Fermi sheets at 295 K, with their orbits in a magnetic field, in our DFT code (6 atoms): 86 s on 16 vCPUs (Intel Xeon).", "r²SCAN Fermi sheets at 0 K, with their orbits in a magnetic field, in our DFT code, 2 runs (6 atoms): 13 to 17 s each on 16 vCPUs (AMD EPYC, AMD EPYC 9755).", "PBEsol Fermi sheets at 295 K, with their orbits in a magnetic field, in our DFT code (6 atoms): 50 s on 16 vCPUs (AMD EPYC 9755).", "LAK Fermi sheets at 295 K, with their orbits in a magnetic field, in our DFT code (6 atoms): 34 s on 16 vCPUs (AMD EPYC).", "HSE06 Fermi sheets at 295 K, with their orbits in a magnetic field, in our DFT code (6 atoms): 52 s on 16 vCPUs (Intel Xeon).", "r²SCAN with spin–orbit coupling Fermi sheets at 295 K, with their orbits in a magnetic field, in our DFT code (6 atoms): 61 s on 16 vCPUs (AMD EPYC).", "r²SCAN phonons and their Hall coefficient, in our DFT code (6 atoms): 429 s on 32 vCPUs (AMD EPYC)."]}